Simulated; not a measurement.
{"material": "Zr₅Pb₃ on 3C-SiC(110)", "family": "contacts to silicon carbide", "design": {"semiconductor": "3C-SiC", "face": "(110)", "contact": "Zr5Pb3"}, "name": "Zr₅Pb₃ on 3C-SiC(110)", "semiconductor": "3C-SiC", "semiconductor_face": "(110)", "contact": "Zr5Pb3", "contact_structure": "relaxed from COD 1522609", "contact_space_group": "P6_3/mcm", "spin": "none, so any magnetic order is left out", "terminating_element": null, "segregated_element": null, "method": "Periodic cells of alternating semiconductor and contact, each with two interfaces and its own orientation of the contact, which takes the strain. The learned potential PET-MAD chose each cell's endings and arrangement. Our DFT code then relaxed all but the semiconductor's middle in r²SCAN (PAW, 480 eV). A barrier joins r²SCAN's Fermi level to the bulk's HSE06 band edges through the electrostatic potential in that middle, with spin–orbit coupling in the valence edge. It and the interface energy are means of the cell's two interfaces. The interface energy is against the bulk semiconductor and the strained contact, whose strain energy is the learned potential's, at the chemical potentials given, which are in the middle of any range that is left free, and against the pure element for any added atoms. That with no reservoir has each cell at the potentials that favour it least, of those that the two crystals allow. A relaxation has settled once its forces are under 0.12 eV/Å and the next step promises under 0.03 eV, or once they are under 0.35 eV/Å and two steps have gained under 0.03 eV.", "check_against_measurements": {"summary": "This method failed its comparison with measurements on such contacts. Against 8 published barriers of cleanly laid or reacted contacts on bare 6H-SiC, it was 0.39 eV off (root mean square), and 0.18 eV too high on average. Seven more, on oxygen-covered 3C-SiC, were 0.71 eV too low. Over all 15, the difference between two contacts was 0.51 eV off, which is worse than the 0.41 eV of predicting none, and had the right sign in only 12 of 23 pairs that differ by 0.2 eV or more. Most compounds, and interface energies, are unchecked. The calculated gaps are 0.11 to 0.14 eV under the measured ones in Hara's thesis (Kyoto University). So these values are this method's, and aren't known to be a real contact's.", "properties": {}}, "notes": ["with one cell, the barrier is that of the arrangement found, and another search could give a different one", "every interface is clean and at 0 K; the search lets the outer 3 to 4 Å of each crystal mix, which for a reactive metal can take up most or all of the contact, as that may be only 11 Å thick", "the search is short and can miss the lowest arrangement, and the barriers have no image lowering or band bending", "the k-mesh is shifted to leave out the zone's centre, so states at a band's very edge aren't sampled; a negative barrier means that the Fermi level lies in the band, and its size is rough", "VASP supplied the band edges' small steps from the k-mesh to the true extrema, and the spin–orbit shift"], "electron_barrier_eV": 0.6, "hole_barrier_eV": 1.62, "hse06_band_gap_eV": 2.22, "interface_energy_J_per_m2": 1.39, "interface_energy_with_no_reservoir_J_per_m2": 1.56, "values_are": "means over the cells", "cells_without_a_result": 0, "barrier_standard_error_eV": 0.27, "barrier_standard_error_is": "from the 0.27 eV by which such a contact's cells usually scatter", "chemical_potentials_against_the_elements_eV": {"Si": -0.36, "C": -0.36, "Zr": -0.31, "Pb": -0.51}, "cells": [{"contact_face": "(10-10)", "contact_strains_percent": [5.0, 1.0], "area_angstrom2": 53.6, "formula": "C56Pb10Si54Zr18", "electron_barrier_eV": 0.6, "hole_barrier_eV": 1.62, "interface_energy_J_per_m2": 1.39, "k_mesh": [4, 4, 1], "largest_force_eV_per_angstrom": 0.09, "relaxation_settled": true, "thickest_mixed_layer_angstrom": 0.0, "contact_atoms": 28, "contact_atoms_over_3.6_angstrom_from_the_semiconductors": 16, "structure_from_the_learned_potential": {"lattice_angstrom": [[6.157, 0.0, 0.0], [0.0, 8.707, 0.0], [-1.558, -2.175, 34.053]], "species": ["Zr", "Zr", "Pb", "Pb", "Pb", "Pb", "Zr", "Zr", "Zr", "Zr", "C", "C", "C", "C", "Si", "Si", "Si", "Si", "Si", "C", "C", "C", "Si", "Si", "C", "Si", "C", "Si", "C", "Si", "C", "Si", "C", "Si", "C", "Si", "C", "Si", "C", "Si", "C", "Si", "C", "Si", "C", "Si", "C", "Si", "C", "Si", "C", "Si", "C", "Si", "C", "Si", "C", "Si", "C", "Si", "C", "Si", "C", "Si", "C", "Si", "C", "Si", "C", "Si", "C", "Si", "C", "Si", "C", "Si", "C", "Si", "C", "Si", "C", "Si", "C", "Si", "C", "Si", "C", "Si", "C", "Si", "Si", "C", "Si", "Si", "C", "C", "C", "Si", "C", "C", "Si", "Si", "C", "C", "Si", "C", "Si", "Si", "C", "C", "C", "Si", "Si", "Si", "Si", "Si", "C", "C", "C", "C", "Zr", "Zr", "Zr", "Zr", "Pb", "Pb", "Pb", "Pb", "Zr", "Zr", "Zr", "Zr", "Zr", "Pb", "Pb", "Zr", "Zr", "Zr"], "cartesian_positions_angstrom": [[0.018, 7.437, -13.02], [3.074, 7.44, -13.02], [1.543, 1.407, -12.695], [4.624, 4.84, -12.504], [1.544, 5.615, -11.016], [4.622, 0.392, -11.033], [-0.005, 2.973, -10.591], [3.091, 2.969, -10.592], [1.543, 8.601, -10.044], [4.614, 6.327, -9.054], [2.992, 7.629, -8.508], [0.083, 7.629, -8.512], [6.141, 3.35, -8.423], [3.096, 3.349, -8.423], [1.541, 2.306, -8.4], [4.619, 2.296, -8.371], [1.537, 6.527, -8.306], [3.078, 8.684, -6.986], [0.0, 8.684, -6.987], [4.617, 1.063, -6.964], [1.539, 1.089, -6.95], [4.618, 5.449, -6.942], [6.124, 4.371, -6.895], [3.112, 4.371, -6.895], [1.539, 5.394, -6.865], [4.618, 6.532, -5.424], [3.083, 3.251, -5.378], [4.618, 2.163, -5.384], [3.08, 7.631, -5.403], [1.54, 6.55, -5.363], [6.153, 3.251, -5.378], [1.539, 2.174, -5.385], [6.156, 7.631, -5.404], [0.0, 0.0, -3.848], [4.618, 5.442, -3.848], [0.0, 4.354, -3.848], [4.618, 1.088, -3.848], [3.079, 0.0, -3.848], [1.539, 5.442, -3.848], [3.079, 4.354, -3.848], [1.539, 1.088, -3.848], [1.539, 2.177, -2.309], [0.0, 7.619, -2.309], [1.539, 6.531, -2.309], [0.0, 3.265, -2.309], [4.618, 2.177, -2.309], [3.079, 7.619, -2.309], [4.618, 6.531, -2.309], [3.079, 3.265, -2.309], [3.079, 4.354, -0.77], [1.539, 1.088, -0.77], [3.079, 0.0, -0.77], [1.539, 5.442, -0.77], [6.157, 4.354, -0.77], [4.618, 1.088, -0.77], [6.157, 0.0, -0.77], [4.618, 5.442, -0.77], [4.618, 6.531, 0.77], [3.079, 3.265, 0.77], [4.618, 2.177, 0.77], [3.079, 7.619, 0.77], [1.539, 6.531, 0.77], [0.0, 3.265, 0.77], [1.539, 2.177, 0.77], [0.0, 7.619, 0.77], [0.0, 0.0, 2.309], [4.618, 5.442, 2.309], [0.0, 4.354, 2.309], [4.618, 1.088, 2.309], [3.079, 0.0, 2.309], [1.539, 5.442, 2.309], [3.079, 4.354, 2.309], [1.539, 1.088, 2.309], [1.539, 2.177, 3.848], [0.0, 7.619, 3.848], [1.539, 6.531, 3.848], [0.0, 3.265, 3.848], [4.618, 2.177, 3.848], [3.079, 7.619, 3.848], [4.618, 6.531, 3.848], [3.079, 3.265, 3.848], [3.079, 4.353, 5.394], [1.54, 1.088, 5.387], [3.078, -0.002, 5.39], [1.539, 5.442, 5.391], [0.0, 4.354, 5.385], [4.616, 1.087, 5.386], [0.0, -0.001, 5.39], [4.618, 5.442, 5.391], [1.544, 2.176, 6.925], [4.613, 2.176, 6.925], [-0.0, 3.263, 6.922], [4.618, 6.526, 6.936], [1.539, 6.527, 6.936], [3.079, 7.609, 6.931], [-0.0, 7.614, 6.932], [3.078, 3.273, 6.942], [0.0, 4.367, 8.442], [1.544, 1.072, 8.456], [4.612, 1.072, 8.456], [3.079, -0.019, 8.465], [-0.0, -0.004, 8.466], [1.539, 5.45, 8.488], [4.618, 5.45, 8.489], [3.078, 4.356, 8.513], [-0.0, 3.212, 9.946], [1.571, 2.189, 9.976], [4.585, 2.19, 9.976], [3.078, 3.268, 10.025], [0.0, 7.618, 10.03], [3.078, 7.588, 10.046], [4.621, 6.505, 10.069], [1.537, 6.504, 10.07], [0.001, 4.344, 11.39], [3.079, 0.114, 11.452], [0.0, 0.123, 11.483], [1.556, 1.165, 11.505], [4.602, 1.167, 11.505], [1.454, 5.448, 11.593], [4.705, 5.448, 11.592], [3.08, 4.147, 12.133], [0.001, 6.429, 13.119], [1.55, 0.794, 13.673], [4.613, 0.794, 13.674], [3.076, 6.923, 14.101], [0.0, 3.439, 14.1], [3.082, 2.664, 15.586], [0.005, 7.938, 15.775], [1.525, 5.267, 16.094], [4.624, 5.271, 16.093], [0.001, 1.944, 16.889], [3.087, 8.672, 16.911], [-0.013, 7.399, 18.566], [-0.008, 4.355, 18.562], [3.07, 6.219, 18.565], [3.071, 3.128, 18.57], [-0.015, 1.951, 20.244], [3.059, 8.671, 20.224]]}, "structure_relaxed_in_r2scan": {"lattice_angstrom": [[6.157, 0.0, 0.0], [0.0, 8.707, 0.0], [-1.547, -2.206, 34.088]], "species": ["Zr", "Zr", "Pb", "Pb", "Pb", "Pb", "Zr", "Zr", "Zr", "Zr", "C", "C", "C", "C", "Si", "Si", "Si", "Si", "Si", "C", "C", "C", "Si", "Si", "C", "Si", "C", "Si", "C", "Si", "C", "Si", "C", "Si", "C", "Si", "C", "Si", "C", "Si", "C", "Si", "C", "Si", "C", "Si", "C", "Si", "C", "Si", "C", "Si", "C", "Si", "C", "Si", "C", "Si", "C", "Si", "C", "Si", "C", "Si", "C", "Si", "C", "Si", "C", "Si", "C", "Si", "C", "Si", "C", "Si", "C", "Si", "C", "Si", "C", "Si", "C", "Si", "C", "Si", "C", "Si", "C", "Si", "Si", "C", "Si", "Si", "C", "C", "C", "Si", "C", "C", "Si", "Si", "C", "C", "Si", "C", "Si", "Si", "C", "C", "C", "Si", "Si", "Si", "Si", "Si", "C", "C", "C", "C", "Zr", "Zr", "Zr", "Zr", "Pb", "Pb", "Pb", "Pb", "Zr", "Zr", "Zr", "Zr", "Zr", "Pb", "Pb", "Zr", "Zr", "Zr"], "cartesian_positions_angstrom": [[0.019, 7.512, -13.041], [3.064, 7.513, -13.04], [1.542, 1.456, -12.706], [4.618, 4.927, -12.467], [1.541, 5.643, -11.084], [4.619, 0.43, -11.022], [0.002, 3.004, -10.596], [3.079, 3.004, -10.596], [1.541, 8.54, -10.082], [4.618, 6.368, -9.027], [2.991, 7.643, -8.493], [0.089, 7.643, -8.493], [6.15, 3.326, -8.426], [3.087, 3.326, -8.426], [1.54, 2.281, -8.406], [4.619, 2.293, -8.385], [1.54, 6.536, -8.295], [3.078, 8.695, -6.964], [0.002, 8.695, -6.964], [4.618, 1.073, -6.964], [1.54, 1.09, -6.929], [4.618, 5.442, -6.932], [6.124, 4.359, -6.898], [3.113, 4.359, -6.898], [1.54, 5.383, -6.884], [4.618, 6.532, -5.416], [3.081, 3.255, -5.376], [4.618, 2.168, -5.386], [3.08, 7.627, -5.398], [1.54, 6.546, -5.369], [6.155, 3.255, -5.376], [1.54, 2.178, -5.382], [6.156, 7.627, -5.398], [0.0, 0.0, -3.848], [4.618, 5.442, -3.848], [0.0, 4.354, -3.848], [4.618, 1.088, -3.848], [3.079, 0.0, -3.848], [1.539, 5.442, -3.848], [3.079, 4.354, -3.848], [1.539, 1.088, -3.848], [1.539, 2.177, -2.309], [0.0, 7.619, -2.309], [1.539, 6.531, -2.309], [0.0, 3.265, -2.309], [4.618, 2.177, -2.309], [3.079, 7.619, -2.309], [4.618, 6.531, -2.309], [3.079, 3.265, -2.309], [3.079, 4.354, -0.77], [1.539, 1.088, -0.77], [3.079, 0.0, -0.77], [1.539, 5.442, -0.77], [6.157, 4.354, -0.77], [4.618, 1.088, -0.77], [6.157, 0.0, -0.77], [4.618, 5.442, -0.77], [4.618, 6.531, 0.77], [3.079, 3.265, 0.77], [4.618, 2.177, 0.77], [3.079, 7.619, 0.77], [1.539, 6.531, 0.77], [0.0, 3.265, 0.77], [1.539, 2.177, 0.77], [0.0, 7.619, 0.77], [0.0, 0.0, 2.309], [4.618, 5.442, 2.309], [0.0, 4.354, 2.309], [4.618, 1.088, 2.309], [3.079, 0.0, 2.309], [1.539, 5.442, 2.309], [3.079, 4.354, 2.309], [1.539, 1.088, 2.309], [1.539, 2.177, 3.848], [0.0, 7.619, 3.848], [1.539, 6.531, 3.848], [0.0, 3.265, 3.848], [4.618, 2.177, 3.848], [3.079, 7.619, 3.848], [4.618, 6.531, 3.848], [3.079, 3.265, 3.848], [3.079, 4.352, 5.392], [1.54, 1.088, 5.386], [3.079, -0.004, 5.39], [1.539, 5.441, 5.39], [-0.0, 4.353, 5.386], [4.617, 1.088, 5.386], [-0.0, -0.002, 5.388], [4.618, 5.441, 5.39], [1.545, 2.174, 6.925], [4.611, 2.174, 6.925], [-0.0, 3.261, 6.928], [4.618, 6.523, 6.934], [1.539, 6.523, 6.934], [3.078, 7.608, 6.932], [0.0, 7.612, 6.926], [3.078, 3.271, 6.937], [-0.0, 4.362, 8.45], [1.542, 1.074, 8.454], [4.614, 1.074, 8.454], [3.078, -0.014, 8.466], [-0.0, -0.002, 8.459], [1.54, 5.445, 8.482], [4.617, 5.445, 8.482], [3.078, 4.353, 8.504], [-0.0, 3.2, 9.966], [1.573, 2.176, 9.978], [4.584, 2.176, 9.978], [3.078, 3.259, 10.017], [-0.0, 7.617, 10.008], [3.078, 7.599, 10.045], [4.619, 6.515, 10.047], [1.537, 6.515, 10.047], [-0.0, 4.352, 11.378], [3.078, 0.111, 11.465], [-0.0, 0.097, 11.486], [1.546, 1.143, 11.507], [4.61, 1.143, 11.507], [1.45, 5.461, 11.573], [4.706, 5.461, 11.574], [3.078, 4.188, 12.11], [-0.002, 6.358, 13.161], [1.539, 0.818, 13.676], [4.617, 0.816, 13.676], [3.076, 6.954, 14.109], [-0.002, 3.457, 14.156], [3.078, 2.736, 15.548], [-0.0, 7.973, 15.786], [1.518, 5.32, 16.119], [4.632, 5.321, 16.118], [0.0, 1.979, 16.926], [3.077, 8.716, 16.861], [-0.009, 7.444, 18.583], [-0.006, 4.393, 18.582], [3.072, 6.27, 18.583], [3.073, 3.128, 18.584], [-0.009, 1.962, 20.224], [3.074, 8.701, 20.317]]}}], "notes_on_the_results": {"notes": ["the search could add or remove atoms at the chemical potentials given, as if from a reservoir, and the interface energy includes what that gained; had the two crystals been their only source, with pure elements left over, the same cells would give 1.56 J/m², or less if those elements reacted in turn"]}, "run_times": ["structure search with the learned potential PET-MAD (138 atoms): 495 s on 16 vCPUs (AMD EPYC).", "r²SCAN relaxation in our DFT code (138 atoms): 74 s on 16 vCPUs (Intel Xeon).", "r²SCAN single point in our DFT code (138 atoms): 281 s on 16 vCPUs (Intel Xeon)."]}